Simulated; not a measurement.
{"formula": "PdGe", "space_group": "Pnma", "property": "relaxed structure and ground state", "method": {"name": "PBE", "program": "VASP 6.6.1", "in_general": "The crystal is relaxed with density functional theory in VASP, a plane-wave PAW code, using PBE, a GGA functional, with spin. DFT starts from a learned potential's guess (PET-MAD or PET-OMat) where that lies near the starting structure, and from the starting structure too where the guess goes far. A few collinear magnetic orders are tried wherever a moment survives, and the relaxation keeps the starting symmetry unless such an order lowers it. All this is at 0 K, for perfectly ordered crystals, without zero-point energy, spin–orbit coupling, a Hubbard U or long-range dispersion forces. VASP gives the energies, forces and stresses, and our own optimiser moves the atoms and the cell, with the stress corrected for the finite cutoff."}, "structure": {"cell": {"a": 5.867, "b": 3.565, "c": 6.35}, "sites": [["Pd", "4c", 0.0038, 0.25, 0.1905], ["Ge", "4c", 0.1862, 0.25, 0.5772]], "relaxed_in": "PBE", "starting_structure": "a measured one from the Crystallography Open Database", "before_relaxation": {"space_group": "Pnma", "cell": {"a": 5.782, "b": 3.481, "c": 6.259}, "sites": [["Pd", "4c", 0.005, 0.25, 0.188], ["Ge", "4c", 0.19, 0.25, 0.575]]}}, "values": {"volume_Å3_per_atom": 16.6, "density_g_per_cm3": 8.95, "formation_energy_eV_per_atom": -0.452, "band_gap_eV": 0.0, "magnetic_order": "none"}, "measured": ["Measured at an unlisted temperature: a = 5.782 Å, b = 3.481 Å and c = 6.259 Å (Zeitschrift für Metallkunde 41, 358, 1950; COD 1541126). The relaxed volume is 5.4% larger. In the measured cell, the relaxed fractional coordinates put every atom within 0.03 Å of its measured place."], "notes_on_the_results": {"notes": ["Relaxed PdGe: space group Pnma, 8 atoms in the primitive cell, 16.60 Å³ per atom, 8.95 g/cm³", "Neighbours: Pd has 6 Ge at 2.52 to 2.68 Å and 4 Pd (2 at 3.01 and 2 at 3.03 Å). Ge has 6 Pd at 2.52 to 2.68 Å and 2 Ge at 2.99 Å.", "Formation energy: −0.452 eV per atom, from fcc Pd (space group Fm-3m, ferromagnetic in PBE, unlike the real metal) and Ge (space group Fd-3m).", "Magnetism: no moments. No lower state came from starting with parallel spins.", "Band gap (PBE): none, so it is a metal. Its electrons could fill whole bands, but these overlap the next by at least 1.87 eV. The density of states at the Fermi level, averaged over about 0.1 eV, is 0.28 per eV per atom."]}, "run_times": {"this_calculation": ["VASP, PBE single point, 4 runs (8 atoms): from 38 s (200 k-points, light settings) to 96 s (350 k-points) on 16 vCPUs, summing to 4.2 min.", "The learned potential PET-OMat, finite-difference Hessian to precondition DFT's relaxation (8 atoms): 7 s on 4 vCPUs (Intel Xeon).", "VASP, PBE relaxation (8 atoms, 160 k-points, 4 steps): 2.1 min on 16 vCPUs (AMD EPYC).", "VASP, PBE single point with band energies (8 atoms, 320 k-points, bands at 170 k-points): 1.9 min on 16 vCPUs (Intel Xeon).", "Together these used 2.2 vCPU-hours."]}}